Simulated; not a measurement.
{"material": "amorphous SiO₂/largely crystalline HfO₂ with an oxide layer of 50% In and 50% Li, at 3.6×10¹⁴ cations/cm²", "family": "thinner and thicker dipole layers between amorphous silica and largely crystalline hafnia", "design": {"dopant": "Li", "codopant": "In", "share": 50, "cations": 4}, "added_cations_1e14_per_cm2": {"In": 1.81, "Li": 1.81}, "method": "Learned potentials made this structure. NEP89 quenched the two films, and PET-MAD relaxed them, and then, with every mass set to 25 u, melted the middle of the stack at 5000 K, held it at 3200 K for 4.5 ps, cooled it to 1400 K in 9 ps and then to 100 K, and relaxed it. r²SCAN at 500 eV (PAW, Γ point, dipole correction) then relaxed it for up to 12 steps, towards 0.12 eV/Å. Atoms tagged 0 stayed where the potentials put them, and those tagged 2 moved as one body. The undoped stacks' and crystalline oxides' values were calculated beforehand in the DFT code, with the same PAW files. A threshold shift is the vacuum step of a blank, which is the same stack with a layer of HfO₂, less this stack's. The blank's layer has as many cations as this one. What HSE06 adds to the blank is taken from a blank with eight. No cell was tested for whether bonds still join the silica to the hafnia.", "check_against_measurements": "At this dose the method failed its check. With La, Al and Y, mean shifts from the blank were 0.165 V off, where predicting no shift gives 0.166, though the three came out in the measured order. From the stack with no layer, which wasn't the check's zero, they were 0.05 V off. The measured values were interpolated or scaled from other doses, and the other elements and quantities are unchecked at this one. No measured shift was compared for In. No measured shift was compared for Li.", "limits": "There is no silicon channel, gate metal or fixed charge, and the layer was put at the interface by hand. The potentials have no explicit long-range electrostatics. PET-MAD's energies favour large dipoles more than r²SCAN's do, so it probably exaggerates differences between layers. The slab's free faces can set its gap. The melt's height is fixed by an assumed volume for each oxide, which the added thickness mostly repeats.", "note": "This is one small glass. Its step scatters from glass to glass by 0.6 to 1.2 V, depending on the layer, so only the mean of many is a prediction. A state's shares are as the DFT code divides it among the atoms, and another division would give other shares.", "zero_of_the_shifts": "The blank only adds HfO₂ to HfO₂, which should shift nothing, yet its vacuum step lies 0.21 ± 0.05 V from that of the stack with no layer, for an unknown cause. So the zero of these shifts is unsure by about that much, and those from the blank were mostly more negative than the measured ones.", "threshold_shift_of_all_cells_V": {"mean": -0.477, "standard_error": 0.083, "cells": 128, "mean_from_the_stack_with_no_layer": -0.264}, "r2SCAN": {"vacuum_step_hafnia_less_silica_eV": -1.333, "slab_gap_eV": 3.866, "highest_filled_state_shares": {"O": 0.95, "Si": 0.0, "Hf": 0.04, "In": 0.01, "Li": 0.0}, "lowest_empty_state_shares": {"O": 0.55, "Si": 0.04, "Hf": 0.16, "In": 0.24, "Li": 0.01}, "threshold_shift_V": -0.282, "largest_force_left_eV_per_angstrom": 0.074, "dopants": {"In": {"effective_coordination_number": 4.38, "oxygen_bond_angstrom": 2.131, "share_of_its_oxygens_on_Si": 0.38, "share_of_its_oxygens_on_Hf": 0.75}, "Li": {"effective_coordination_number": 3.52, "oxygen_bond_angstrom": 2.005, "share_of_its_oxygens_on_Si": 0.71, "share_of_its_oxygens_on_Hf": 0.57}}, "Si_O_Si_bridges": 43, "oxygens_on_one_Si": 10, "O_O_bonds": 0}, "structure_from_the_learned_potentials": {"cell_angstrom": [10.5, 10.5, 27.0], "elements": "O O Si O O O O Si O O O Si O O O Si O Si Si O O O O O O O Si O Si Si O O O Si O O Si O Si O Si O O O O Si O O Si O Si O O O O Si O O Si O O Si Si O O Si Si O Si Si O O O O Hf O O O O O O O O O Hf Hf O Hf Hf O O Hf O Hf O O O Hf O Hf Hf O O O O O O Hf Hf O O O Hf Hf O O Hf O Hf O O Hf O O O Hf O O O O Hf Hf O Hf O O O Hf O O O O Hf Hf O In In Li O Li O O", "tags": "10001001100001100100101100100110101011111001100111110011100001001111001122121112221222121112211211212121222122111212121122221221111222112111212111111111", "positions_angstrom": [[6.405, 9.05, 9.78], [10.329, 9.98, 5.341], [3.38, 1.358, 6.044], [6.757, 5.049, 8.238], [0.839, 9.232, 9.768], [6.169, 8.656, 5.54], [4.841, 9.188, 7.723], [3.676, 10.068, 11.939], [10.111, 10.23, 13.976], [3.032, 5.545, 5.115], [8.821, 7.913, 5.417], [7.364, 7.682, 6.084], [7.902, 3.769, 6.269], [8.121, 7.061, 10.043], [3.075, 2.067, 10.172], [0.332, 0.782, 6.159], [10.494, 8.426, 7.449], [4.215, 2.08, 9.013], [10.331, 9.633, 8.538], [9.469, 2.91, 8.265], [9.053, 4.527, 10.337], [4.723, 3.605, 8.865], [4.464, 5.936, 9.863], [5.418, 0.99, 9.203], [10.488, 4.592, 6.56], [1.016, 7.548, 5.15], [10.123, 3.726, 9.496], [3.54, 8.05, 5.778], [9.413, 3.357, 6.704], [3.338, 5.915, 11.064], [6.281, 3.852, 14.546], [0.295, 0.471, 7.762], [0.501, 2.699, 10.353], [10.304, 8.426, 5.819], [3.922, 5.931, 12.592], [1.853, 0.997, 5.723], [1.329, 8.416, 11.09], [9.621, 7.433, 14.345], [1.977, 2.981, 10.946], [4.607, 3.664, 16.601], [2.918, 2.131, 13.525], [9.912, 2.078, 5.837], [6.963, 6.157, 5.78], [6.59, 4.955, 10.775], [0.733, 4.807, 8.997], [3.625, 4.202, 5.882], [1.872, 6.428, 7.281], [2.111, 9.546, 12.05], [7.73, 8.359, 9.175], [3.974, 9.804, 10.35], [5.628, 4.865, 9.435], [1.276, 9.576, 16.166], [3.558, 1.579, 7.651], [3.666, 2.724, 5.192], [2.528, 4.495, 10.961], [5.138, 9.865, 9.209], [1.718, 2.447, 12.461], [4.324, 0.111, 5.577], [2.386, 6.914, 5.797], [5.187, 4.408, 6.249], [7.48, 7.823, 7.683], [9.98, 6.686, 12.965], [4.714, 9.126, 6.121], [2.556, 3.998, 7.105], [0.067, 7.822, 11.904], [8.068, 5.674, 10.885], [8.766, 0.393, 14.527], [3.916, 6.103, 15.623], [6.7, 4.818, 6.626], [1.29, 4.928, 7.517], [8.57, 6.064, 12.364], [8.83, 9.561, 9.132], [6.421, 5.528, 21.82], [1.17, 8.282, 20.06], [2.714, 2.956, 16.288], [1.162, 5.554, 19.868], [0.932, 7.117, 16.626], [3.208, 1.382, 17.461], [9.972, 4.565, 18.147], [4.674, 8.284, 20.048], [4.673, 0.309, 19.863], [6.421, 0.278, 21.816], [8.228, 4.603, 16.196], [2.918, 5.529, 21.814], [9.923, 9.402, 20.357], [8.169, 1.565, 21.453], [2.755, 4.201, 18.17], [8.169, 6.814, 21.45], [1.338, 0.301, 17.739], [6.144, 1.208, 16.757], [2.219, 1.464, 14.813], [4.67, 1.567, 21.446], [4.669, 3.032, 20.057], [4.724, 0.037, 17.635], [6.158, 6.644, 17.332], [9.92, 7.967, 21.885], [3.828, 1.061, 12.667], [8.049, 0.326, 17.763], [6.418, 7.969, 21.872], [4.602, 5.477, 17.633], [4.67, 6.819, 21.441], [8.532, 10.035, 15.967], [6.418, 2.719, 21.881], [9.189, 1.98, 14.811], [1.166, 3.03, 20.057], [9.918, 5.525, 21.82], [8.176, 8.279, 20.06], [9.993, 8.433, 15.962], [9.916, 4.149, 20.35], [9.917, 2.717, 21.877], [6.467, 9.647, 18.278], [0.772, 2.079, 17.057], [7.929, 5.875, 17.738], [2.917, 4.15, 20.35], [9.938, 9.985, 18.18], [2.924, 7.968, 21.871], [2.821, 8.058, 16.296], [9.924, 0.276, 21.829], [9.793, 3.286, 16.347], [3.042, 6.762, 17.921], [2.918, 2.718, 21.877], [2.923, 9.401, 20.346], [8.176, 0.303, 19.872], [4.672, 5.554, 19.864], [1.192, 4.4, 15.976], [1.169, 1.565, 21.449], [2.925, 0.277, 21.814], [3.349, 3.556, 14.202], [4.561, 9.339, 15.955], [8.404, 2.235, 17.368], [6.571, 3.191, 16.363], [6.42, 4.15, 20.351], [8.167, 3.026, 20.057], [1.167, 6.816, 21.449], [6.45, 4.255, 18.216], [7.319, 0.07, 13.865], [8.168, 5.553, 19.868], [1.273, 5.563, 17.778], [6.414, 7.419, 14.239], [2.951, 9.471, 18.188], [1.166, 0.307, 19.868], [8.917, 7.475, 17.284], [6.427, 9.402, 20.346], [5.881, 9.216, 14.328], [2.275, 7.804, 14.427], [5.461, 5.629, 14.12], [2.313, 5.708, 14.137], [1.341, 9.419, 13.889], [2.366, 7.191, 10.791], [0.406, 1.473, 13.791], [0.549, 5.496, 13.154], [4.692, 9.188, 12.802]]}, "structure_after_r2SCAN": {"cell_angstrom": [10.5, 10.5, 27.0], "elements": "O O Si O O O O Si O O O Si O O O Si O Si Si O O O O O O O Si O Si Si O O O Si O O Si O Si O Si O O O O Si O O Si O Si O O O O Si O O Si O O Si Si O O Si Si O Si Si O O O O Hf O O O O O O O O O Hf Hf O Hf Hf O O Hf O Hf O O O Hf O Hf Hf O O O O O O Hf Hf O O O Hf Hf O O Hf O Hf O O Hf O O O Hf O O O O Hf Hf O Hf O O O Hf O O O O Hf Hf O In In Li O Li O O", "tags": "10001001100001100100101100100110101011111001100111110011100001001111001122121112221222121112211211212121222122111212121122221221111222112111212111111111", "positions_angstrom": [[6.414, 9.039, 9.782], [10.329, 9.98, 5.341], [3.38, 1.358, 6.044], [6.757, 5.049, 8.238], [0.817, 9.174, 9.772], [6.169, 8.656, 5.54], [4.841, 9.188, 7.723], [3.684, 9.87, 11.875], [10.147, 10.048, 13.574], [3.032, 5.545, 5.115], [8.821, 7.913, 5.417], [7.364, 7.682, 6.084], [7.902, 3.769, 6.269], [8.131, 7.052, 10.044], [3.083, 2.005, 10.132], [0.332, 0.782, 6.159], [10.494, 8.426, 7.449], [4.238, 2.067, 9.002], [10.331, 9.633, 8.538], [9.469, 2.91, 8.265], [9.029, 4.512, 10.31], [4.723, 3.605, 8.865], [4.46, 5.92, 9.808], [5.427, 0.967, 9.206], [10.488, 4.592, 6.56], [1.016, 7.548, 5.15], [10.12, 3.726, 9.492], [3.54, 8.05, 5.778], [9.413, 3.357, 6.704], [3.34, 5.825, 11.007], [6.326, 3.429, 14.4], [0.295, 0.471, 7.762], [0.486, 2.672, 10.327], [10.304, 8.426, 5.819], [3.952, 5.702, 12.514], [1.853, 0.997, 5.723], [1.316, 8.303, 11.059], [9.739, 7.239, 14.343], [1.977, 2.903, 10.892], [4.69, 3.165, 16.474], [2.95, 1.888, 13.406], [9.912, 2.078, 5.837], [6.963, 6.157, 5.78], [6.577, 4.946, 10.775], [0.722, 4.811, 8.992], [3.625, 4.202, 5.882], [1.872, 6.428, 7.281], [2.122, 9.386, 12.036], [7.738, 8.352, 9.177], [3.949, 9.709, 10.277], [5.635, 4.856, 9.427], [1.336, 9.157, 16.023], [3.558, 1.579, 7.651], [3.666, 2.724, 5.192], [2.51, 4.416, 10.89], [5.15, 9.843, 9.198], [1.749, 2.287, 12.378], [4.324, 0.111, 5.577], [2.386, 6.914, 5.797], [5.187, 4.408, 6.249], [7.48, 7.823, 7.683], [10.02, 6.508, 12.933], [4.714, 9.126, 6.121], [2.556, 3.998, 7.105], [0.091, 7.637, 11.866], [8.06, 5.658, 10.877], [8.843, 0.012, 14.334], [3.989, 5.674, 15.547], [6.7, 4.818, 6.626], [1.29, 4.928, 7.517], [8.565, 5.982, 12.363], [8.827, 9.565, 9.118], [6.495, 4.983, 21.691], [1.245, 7.737, 19.93], [2.777, 2.516, 16.194], [1.237, 5.01, 19.739], [1.045, 6.678, 16.564], [3.288, 0.882, 17.292], [10.038, 4.051, 18.041], [4.749, 7.739, 19.918], [4.748, -0.236, 19.734], [6.495, -0.267, 21.686], [8.287, 4.101, 16.068], [2.993, 4.985, 21.685], [9.998, 8.857, 20.228], [8.243, 1.02, 21.323], [2.817, 3.694, 18.047], [8.244, 6.269, 21.32], [1.44, -0.17, 17.611], [6.243, 0.698, 16.604], [2.248, 1.154, 14.653], [4.745, 1.022, 21.317], [4.744, 2.488, 19.928], [4.814, -0.45, 17.506], [6.249, 6.136, 17.258], [9.995, 7.422, 21.755], [3.892, 0.864, 12.555], [8.122, -0.154, 17.617], [6.493, 7.425, 21.742], [4.687, 4.984, 17.514], [4.745, 6.274, 21.312], [8.742, 9.664, 15.806], [6.493, 2.174, 21.752], [9.161, 1.616, 14.711], [1.241, 2.485, 19.927], [9.992, 4.98, 21.691], [8.251, 7.734, 19.93], [10.061, 7.995, 16.103], [9.99, 3.604, 20.22], [9.992, 2.172, 21.748], [6.548, 9.151, 18.14], [0.853, 1.607, 16.965], [7.994, 5.305, 17.647], [2.991, 3.605, 20.22], [10.017, 9.408, 18.027], [2.998, 7.424, 21.742], [2.928, 7.574, 16.191], [9.998, -0.268, 21.7], [9.864, 2.802, 16.244], [3.122, 6.247, 17.836], [2.992, 2.174, 21.748], [2.998, 8.857, 20.217], [8.25, -0.242, 19.742], [4.746, 5.009, 19.735], [1.234, 3.952, 15.874], [1.243, 1.021, 21.32], [2.999, -0.267, 21.684], [3.4, 3.291, 14.104], [4.626, 8.884, 15.834], [8.489, 1.742, 17.287], [6.649, 2.694, 16.18], [6.495, 3.606, 20.222], [8.241, 2.481, 19.928], [1.242, 6.271, 21.319], [6.524, 3.712, 18.082], [7.35, -0.34, 13.786], [8.242, 5.008, 19.739], [1.34, 5.081, 17.668], [6.397, 7.028, 14.097], [3.033, 8.969, 18.052], [1.24, -0.238, 19.739], [9.019, 6.907, 17.315], [6.501, 8.857, 20.217], [5.899, 8.828, 14.187], [2.366, 7.408, 14.331], [5.488, 5.211, 14.002], [2.332, 5.334, 14.008], [1.306, 9.08, 13.889], [2.374, 7.1, 10.743], [0.398, 1.211, 13.443], [0.532, 5.26, 13.061], [4.692, 8.932, 12.683]]}, "run_times": ["melt and quench of 2 cells with the learned potential PET-MAD, 64 runs (152 atoms): 3,425 to 6,943 s each on 4 vCPUs (AMD EPYC, Intel Xeon).", "r²SCAN relaxation, 128 runs (152 atoms): 103 to 882 s each on 16 vCPUs (AMD EPYC, Intel Xeon).", "HSE06 single point, 4 runs (152 atoms): 341 to 690 s each on 16 vCPUs (AMD EPYC, Intel Xeon)."]}